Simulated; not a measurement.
{"film": "amorphous Sn–Zn oxide (Sn:Zn = 1:1)", "defect": "a proton", "series": "Protons in whole cells of amorphous oxides, from film to film", "method": "Plane-wave PAW DFT in our DFT code, at the one k-point (¼, ¼, ¼) and at the film's own fixed lattice. r²SCAN found the structures, with the middle of a smooth cutoff at 330 eV in the searches and then at 540 eV. HSE06, DD-PBE0 and HISS are single points at those structures, at 510 eV. DD-PBE0 has 1/ε∞ = 0.263 of exact exchange, by the film's calculated ε∞, and HISS is a double range-separated hybrid. An even number of electrons was relaxed without spin, and then tested for a lower magnetic state in r²SCAN, but not in the hybrids. \"HSE06, relaxed\" has each structure converged again in HSE06. The search alone was at the k-point (½, ½, ½). A site is named by the metals about its O in the perfect film. The proton was relaxed from three starts on every O, and from more on the lower ones, with no anneal of the film. The hydride was relaxed in holes throughout the cell, and again about the lowest. A minimum or a hop wasn't kept if its atoms that move over 0.5 Å are 20 or more, and form a chain across the cell, and so join their own images. A glass can relax for good when it's disturbed. So at low or limiting minima the defect was undone and the film relaxed, and any gain of over 0.05 eV was added back there, and at each minimum that is nearer to that film than to the first. That test can miss a gain, so a low site may still owe some of its depth to one. It can also find a gain that a form hadn't taken, which puts that form too high. At −1, H was also searched throughout the cell as a hydroxyl beside two electrons that metals trap, mostly by drawing two metals together as the O between them made way, or by making room for a lone pair on any Sn, Sb or Ge. That search was at (¼, ¼, ¼), and passed over any form whose undoing left the glass itself lower. Each such form has its own correction for images. It had no hops, so how fast it arises is unknown. The table's energies are r²SCAN single points at 540 eV on the search's structures. An O's lowest minimum may also be one that the search for hops came upon, and the low sites were searched hardest. The cell's lowest were relaxed again at 540 eV. A formation energy has the Fermi level at the same method's conduction edge, with the atoms at rest, counts O from ½O₂ and H from ½H₂, and has Kumagai and Oba's correction for a charge's images, as the mean over the cell's converged structures at that charge. The level is the Fermi level at which the lowest forms that were found at the two charges tie, wherever they lie in the cell. It's counted from that edge, so one in the gap is negative. Lengths, charges and harmonic wavenumbers are r²SCAN's. A metal counts as bonded to O and to H within 2.6 and 2.35 Å for Sn and 2.5 and 2.25 Å for Zn. A bond to O is broken or made if it passes that by 0.15 Å on both sides.", "film's_making": "The film is modelled by 6 cubic and periodic cells of 155 atoms, with no surface and no hydrogen of their own. They're fully oxidised (Sn at +4, Zn at +2), so no cation dopes them, and they have no carriers. A learned potential cooled each from a melt, at 30 K/ps from 1,900 to 700 K, at no pressure. Its cations began mixed at random, and cells so small can't show whether they would separate. r²SCAN relaxed the cells to zero pressure, though a cube keeps a shear stress, mostly of 1 to 2 GPa, and aged them: it put a vacancy (neutral, and +2) or a proton at each O, or a hydride beside each metal atom, relaxed, undid that and relaxed again, and kept forms that were over 0.04 eV lower with no O–O or metal–metal bond. A wider search can still find lower ones. A sputtered or ALD film isn't made so, and its structure may differ.", "known_errors": "The following tests are of the same methods in amorphous In–Ga–Zn oxides, and not in this film. In six cells of different compositions, r²SCAN's search for the proton went on with more starts at every O and about 70% more hops, which lowered the lowest site in one, by 0.06 eV. An anneal by a learned potential, of 32 ps at up to 900 K, then led to a deeper site in two, by 0.12 and 0.18 eV (9 and 15% of the long-range barrier), or in all six, by up to 0.5, if changes that span the cell count. None of those cells was of lowered density. Some of a site's depth in a hybrid may be a gain of the film's that r²SCAN lacks. The remaining tests were of defects at single sites in such films. Forms in five compositions were relaxed again in cells eight times as large, in r²SCAN at the lower cutoff and with no new search. Some bare vacancies then gave their electrons to the band, and fell by 0.4 to 1.5 eV (30% of r²SCAN's gap or more), so the small cell can hold forms that a film wouldn't. They were all three neutral ones whose filled level lay within 0.3 eV of the conduction edge, three of 13 from there to 0.7, and seven of nine at +1 within 0.6, but none of 13 deeper forms. With electrons kept at the defect, 39 levels moved by 0.05 eV (root mean square; 4% of that gap), and 81 formation energies by 0.06, but 20 others, in which more than five atoms move over 0.5 Å, by 0.18 (15%). At the same structures, 16 r²SCAN levels differed in VASP by 0.04 eV, and 40 formation energies by 0.07 (root mean squares; 3 and 5% of the gap). From each method's conduction edge, 29 levels lay on average 0.57 eV higher in r²SCAN than in the RPA with G₀W₀'s edge, and 0.40 higher in HSE06 (19 and 14% of G₀W₀'s gap). DD-PBE0's and HISS's differed from the RPA's by 2 and 5% of it (root mean squares), though their gaps are 17% wider. Those tests were made before the hydroxyl was searched at −1. With about twice the starts its energy stayed within 0.05 eV at 17 of 24 sites, fell at six, by up to 0.3 eV (about 25% of r²SCAN's gap), and rose at one, by 0.4. A site then also starts from the whole cell's other minima, which lowered about one in eight, by a median of 0.3 eV and up to 1.2. Others may be missed by as much. In cells eight times as large, 20 forms with two electrons trapped beside one H were relaxed again too. Five of the nine whose filled level lay over r²SCAN's conduction edge or within 0.3 eV of it gave them to the band, but none of 11 deeper ones. With their electrons kept, their levels moved by 0.05 eV (root mean square; 3% of r²SCAN's gap). With the hydroxyl, 13 r²SCAN levels differed in VASP by 0.02 eV (2% of the gap), and 11 lay on average 0.57 eV over the RPA's, HSE06's 0.36 over, DD-PBE0's 0.04 under and HISS's 0.06 over (19, 12, 1 and 2% of G₀W₀'s gap). The correction for images puts its whole charge at the H, which by a model of two point charges lowers its level by about 0.02 eV.", "lab_check": "Nothing that this method gives for defects in this film has been checked against measurements. Against six measured amorphous oxides with Sn or Mg, HSE06's gaps were on average 31% too narrow, and HISS's and DD-PBE0's 12 and 15% off (root mean squares). What follows is of the same method in oxides of In, Ga and Zn alone. We found no measured thermodynamic level or formation energy of this defect in an amorphous film, so those and their trends with composition are unchecked. r²SCAN and HSE06 make H a shallow donor in crystalline ZnO, In₂O₃ and β-Ga₂O₃, as H or muonium is observed to be, while DD-PBE0 and HISS put its (+1/−1) level 0.3 eV under β-Ga₂O₃'s conduction edge. In dense amorphous InGaZnO₄ each method makes the lowest H⁺ stabler than the lowest H⁻ up to the conduction edge, in all eight cells, and in HSE06 no neutral atom was stable at any of 58 sites, as measured carriers and muons imply. A hydroxyl beside two trapped electrons, which was searched after that check, is stabler than the cell's lowest H⁺ at the edge in one of them in DD-PBE0 and HISS, and in none in r²SCAN or HSE06. With no bar set, H⁻'s filled level there (at the 50 or so sites where it stood out from the valence band) was on average 27% shallower in HSE06 than a measured state that grows with H but may be OH's, and 3 to 6% deeper in HISS and DD-PBE0. Five of hydrogen's harmonic wavenumbers in crystalline ZnO and In₂O₃ were 5.3% from measured ones in r²SCAN (root mean square, with the stretches' anharmonicity taken out), which just misses our bar of 5%. HSE06's gap of amorphous InGaZnO₄ is 21% under measured ones, and DD-PBE0's and HISS's are 8 to 9% over.", "cell": {"name": "cell 3", "atoms": "Sn31 Zn31 O93", "side_Å": 12.45, "film's_density_g/cm³": 6.2, "defects_per_cm³": "5e+20"}, "table_in_r²SCAN": {"columns": "the O and its metals; and at its lowest minimum, H's distances to that O and to the next in Å, the furthest move of an atom of the film in Å, and the energy. Energies are in eV, over the table's lowest.", "rows": ["62 Sn2Zn 0.977 2.23 0.5 0.91", "63 Sn3Zn 1.031 1.51 1.0 1.02", "64 SnZn3 1.061 1.36 1.0 1.23", "65 SnZn3 0.980 1.95 1.4 0.42", "66 Sn2Zn 0.970 2.71 0.8 0.95", "67 Sn3 0.977 2.14 0.4 1.17", "68 Sn2Zn 0.973 2.15 0.4 0.57", "69 Sn2Zn 0.989 1.93 0.3 0.72", "70 Sn2Zn 0.994 1.83 0.4 0.30", "71 SnZn2 0.971 2.50 0.3 0.38", "72 Sn2Zn 0.980 1.89 0.3 0.00", "73 Sn2Zn 0.979 1.89 0.9 0.69", "75 Sn2Zn 0.996 1.80 1.2 0.54", "76 Sn3 0.998 1.73 0.7 0.81", "77 Sn2Zn 0.979 1.86 0.9 0.78", "78 Sn2Zn 0.993 1.75 0.6 0.60", "79 Sn2Zn 0.975 2.06 0.3 0.70", "80 Sn2Zn 1.008 1.63 0.3 1.03", "81 SnZn2 0.993 1.80 0.4 0.29", "82 Sn2Zn 0.977 1.78 1.3 0.36", "83 Sn3Zn 0.986 2.12 1.5 0.86", "84 Sn2Zn 0.974 2.14 0.4 1.09", "85 SnZn3 0.987 1.92 0.9 0.44", "86 SnZn2 1.047 1.44 1.6 0.23", "87 Sn3 0.975 1.91 0.4 0.64", "88 Sn2Zn 0.970 2.78 0.2 1.29", "89 SnZn2 0.976 2.20 0.8 0.23", "90 SnZn3 0.968 2.52 1.6 0.15", "91 Sn3 0.987 2.09 0.3 1.09", "92 Sn2Zn 1.040 1.49 0.7 0.99", "93 Sn2Zn2 0.997 1.78 1.1 1.07", "94 SnZn3 1.007 1.61 1.4 0.28", "95 Sn2Zn2 1.028 1.51 0.9 0.69", "96 SnZn2 0.997 1.75 2.3 0.07", "97 Sn2Zn 0.981 2.14 0.2 1.21", "98 Sn2Zn2 0.989 2.11 0.5 1.36", "99 SnZn2 0.976 1.85 1.3 0.31", "100 SnZn2 0.988 1.93 0.5 0.61", "101 Sn3 1.029 1.49 0.2 0.45", "102 SnZn3 0.972 2.20 0.5 0.99", "103 Sn2Zn 0.994 1.72 0.2 1.01", "104 Sn2Zn3 0.982 2.20 0.6 0.96", "105 Sn2Zn 0.999 1.73 0.2 1.11", "106 Sn2Zn 0.991 1.75 0.8 1.31", "107 SnZn3 0.970 2.21 1.0 0.80", "108 Sn2Zn 0.990 1.80 1.1 0.69", "109 SnZn2 1.006 1.60 1.0 0.46", "110 Sn2Zn 0.981 2.28 0.3 0.61", "111 Sn2Zn2 0.989 1.75 1.4 0.52", "112 Sn2Zn2 1.016 1.60 1.2 0.63", "113 Sn2Zn 1.044 1.38 1.7 0.27", "114 Sn2Zn 0.982 2.19 0.3 0.87", "115 SnZn3 0.966 2.27 1.1 0.48", "116 Sn3 0.978 2.11 0.3 0.95", "117 Sn3 0.974 2.07 0.5 0.97", "118 Sn2Zn2 1.035 1.43 1.4 0.52", "119 SnZn2 0.975 2.17 0.5 0.19", "120 Sn2Zn 1.006 1.55 0.5 0.39", "121 Sn2Zn2 1.003 1.62 1.1 0.64", "122 Sn2Zn 1.025 1.64 0.9 0.65", "123 Sn2Zn 0.971 2.13 0.7 0.40", "124 Sn3 1.007 1.51 0.6 0.67", "125 Sn2Zn 0.989 1.89 1.1 0.77", "126 Sn2Zn2 0.979 1.94 0.4 0.78", "127 Sn2Zn 1.018 1.59 0.3 0.47", "128 Sn3 0.981 1.82 0.2 0.59", "129 SnZn3 0.987 1.60 0.5 0.44", "130 Sn3 0.976 1.89 0.3 0.56", "131 SnZn2 0.992 1.70 1.1 0.19", "132 Sn2Zn 0.986 2.07 0.4 0.66", "133 Sn2Zn 0.988 1.85 0.5 1.04", "134 Sn3 0.988 1.73 0.2 0.83", "135 Sn2Zn 1.027 1.53 0.5 0.83", "136 Sn2Zn 1.036 1.44 0.3 0.45", "137 Sn2Zn 0.981 2.01 0.3 0.60", "139 Sn2Zn2 0.983 1.96 1.0 1.22", "140 SnZn3 0.997 1.73 0.5 0.82", "141 SnZn2 0.973 2.28 0.8 0.20", "142 Sn2Zn 0.976 2.08 0.2 0.99", "143 Sn2Zn2 0.997 1.79 2.3 0.16", "144 Sn2Zn 1.019 1.54 1.5 0.66", "145 Sn2Zn 1.027 1.46 1.1 0.15", "146 Sn2Zn2 1.053 1.48 0.7 0.76", "147 Sn2Zn 0.986 2.07 0.4 0.84", "148 Sn2Zn 1.051 1.55 0.9 0.49", "149 Sn2Zn 0.996 1.65 1.1 0.54", "150 Sn2Zn2 0.974 2.35 1.3 0.68", "151 Sn2Zn 0.989 1.79 0.2 0.98", "152 Sn3Zn 1.040 1.40 0.4 0.42", "153 Sn2Zn 0.978 2.00 0.4 0.37", "154 Sn2Zn 1.039 1.45 0.6 0.27"], "mean_eV": 0.66, "standard_deviation_eV": 0.32, "mean_by_metals_eV": {"SnZn2": "0.29 at 11 sites", "SnZn3": "0.60 at 10 sites", "Sn2Zn": "0.70 at 43 sites", "Sn2Zn2": "0.75 at 12 sites", "Sn3Zn": "0.77 at 3 sites", "Sn3": "0.79 at 11 sites"}}, "O_on_which_no_minimum_was_kept": {"Sn2Zn2": 1, "SnZn3": 1}, "cell's_gap_eV": {"r²SCAN": 1.31, "HSE06": 2.4, "DD-PBE0": 3.23, "HISS": 3.36, "HSE06, relaxed": 2.47}, "lowest_at_charge_+1": [{"site": "O 72 (Sn2Zn)", "its_metals_in_the_perfect_film_(and_how_many_O_each_has)": "Zn at 1.97 Å (4 O), Sn at 2.09 Å (6 O), Sn at 2.11 Å (6 O)", "hydrogen_is": "a hydroxyl", "hydrogen": [{"nearest_O_Å": 0.98, "next_O_Å": 1.89, "between_those_O_Å": 2.82, "nearest_O's_metals": "Zn at 2.06 Å (4 O), Sn at 2.24 Å (6 O), Sn at 2.34 Å (6 O)", "Bader_charge_e": 0.61}], "H's_wavenumbers_cm⁻¹": [3460, 1037, 837], "film's_change": {"furthest_move": "Zn by 0.28 Å"}, "atoms_within_3.5_Å_xyz": "H 0.00 0.00 0.00; O -0.95 0.16 0.20; O 1.73 0.42 -0.65; O 1.09 0.24 2.18; Sn -0.65 1.34 2.20; O 0.51 2.45 0.91; Zn -2.21 -1.46 0.37; Sn -2.07 0.78 -1.64; Zn 1.13 1.79 -1.83; O 1.10 -2.43 -1.09; Sn 2.35 1.41 1.05; O -0.38 -2.15 1.97; Sn 2.77 -1.37 -0.50; Zn -0.10 -3.15 0.40; O -0.49 1.50 -2.80; O -1.51 -0.91 -2.79; O -1.61 -2.83 -0.94; O -3.40 -0.22 -0.53; O -2.22 2.58 -0.82", "formation_energy_eV": {"r²SCAN": -1.25, "HSE06": -1.14, "DD-PBE0": -0.79, "HISS": -0.84, "HSE06, relaxed": -1.09}}, {"site": "O 96 (SnZn2)", "its_metals_in_the_perfect_film_(and_how_many_O_each_has)": "Zn at 1.92 Å (4 O), Zn at 1.98 Å (4 O), Sn at 2.02 Å (6 O)", "hydrogen_is": "a hydroxyl", "hydrogen": [{"nearest_O_Å": 0.997, "next_O_Å": 1.76, "between_those_O_Å": 2.73, "nearest_O's_metals": "Zn at 2.00 Å (4 O), Sn at 2.21 Å (6 O), Zn at 2.26 Å (4 O)", "Bader_charge_e": 0.62}], "H's_wavenumbers_cm⁻¹": [3129, 1155, 928], "film's_change": {"furthest_move": "Zn by 2.29 Å", "move_over_0.5_Å": "4 Zn and 4 O", "bonds_broken": "1 Sn–O and 4 Zn–O", "bonds_made": "1 Sn–O and 7 Zn–O"}, "atoms_within_3.5_Å_xyz": "H 0.00 0.00 0.00; O 0.13 -0.82 -0.55; O -0.06 1.68 0.51; Zn -0.65 -0.19 -2.29; Zn 1.86 1.50 0.89; Zn -1.58 -2.06 0.25; Sn 2.21 -1.57 -0.54; O -1.88 -1.16 1.84; O 2.82 -0.29 1.25; O -0.62 1.79 -2.49; Sn 0.15 3.02 -1.06; O 1.46 -2.70 0.97; O 2.06 2.13 -1.41; Sn -1.70 2.65 1.51", "formation_energy_eV": {"r²SCAN": -1.18, "HSE06": -0.98, "DD-PBE0": -0.62, "HISS": -0.47, "HSE06, relaxed": -0.95}}], "lowest_H⁻_at_charge_−1,_from_162_starts": [{"hydrogen_is": "H on metal", "hydrogen": [{"nearest_O_Å": 2.591, "its_metals": "Zn at 1.60 Å (3 O), Zn at 1.69 Å (3 O)", "Bader_charge_e": -0.41}], "H's_wavenumbers_cm⁻¹": [1752, 976, 593], "film's_change": {"furthest_move": "O by 1.00 Å", "move_over_0.5_Å": "4 O and 2 Zn", "bonds_broken": "1 Sn–O and 3 Zn–O", "bonds_made": "4 Zn–O"}, "atoms_within_3.5_Å_xyz": "H 0.00 0.00 0.00; Zn -0.26 0.60 1.47; Zn -1.05 -0.89 -0.98; O 2.38 0.86 -0.57; O -0.34 -0.04 -2.63; O -0.34 -2.62 -0.30; O -1.47 2.15 -1.05; O -2.11 1.12 1.58; Sn 1.61 0.45 -2.39; O 0.41 -0.54 2.88; O 2.19 -1.96 1.05; O 2.10 -1.48 -1.91; O 0.01 2.65 1.90; Zn -0.26 3.26 -0.05; O -2.71 -1.66 0.88", "formation_energy_eV": {"r²SCAN": 1.11, "HSE06": 1.07, "DD-PBE0": 0.72, "HISS": 0.82, "HSE06, relaxed": 1.01}}, {"hydrogen_is": "H on metal", "hydrogen": [{"nearest_O_Å": 2.612, "its_metals": "Zn at 1.60 Å (3 O), Zn at 1.71 Å (4 O)", "Bader_charge_e": -0.42}], "H's_wavenumbers_cm⁻¹": [1757, 930, 593], "film's_change": {"furthest_move": "O by 1.05 Å", "move_over_0.5_Å": "2 O and 1 Zn", "bonds_broken": "2 Zn–O", "bonds_made": "1 Zn–O"}, "atoms_within_3.5_Å_xyz": "H 0.00 0.00 0.00; Zn -0.22 0.60 1.47; Zn -1.06 -0.91 -0.99; O -0.29 -0.02 -2.60; O 2.44 0.86 -0.54; O -0.27 -2.61 -0.34; O -1.36 2.22 -1.05; O -2.06 1.16 1.61; Sn 1.67 0.46 -2.37; O 0.51 -0.53 2.86; O 2.26 -1.95 1.05; O -2.62 -1.65 0.82; O 2.17 -1.47 -1.93; O 0.09 2.66 1.89; Zn -0.10 3.28 -0.06", "formation_energy_eV": {"r²SCAN": 1.12, "HSE06": 1.08, "DD-PBE0": 0.72, "HISS": 0.75, "HSE06, relaxed": 1.02}}], "level_(+1/−1)_with_H⁻_alone_at_−1,_from_the_conduction_edge_eV": {"r²SCAN": 1.18, "HSE06": 1.11, "DD-PBE0": 0.76, "HISS": 0.79, "HSE06, relaxed": 1.05}, "methods_agree_on_its_sign": true, "lowest_hydroxyls_beside_two_trapped_electrons_at_charge_−1,_from_382_starts": [{"hydrogen_is": "a hydroxyl", "hydrogen": [{"nearest_O_Å": 0.968, "next_O_Å": 2.17, "between_those_O_Å": 2.67, "nearest_O's_metals": "Sn at 2.07 Å (6 O), Zn at 2.35 Å (5 O)", "Bader_charge_e": 0.59}], "trapped_electrons": {"of_the_highest_filled_level": "Sn with 3 O has 14% (and gains 0.95 e), Zn with 3 O has 7% (and gains 0.22 e)", "closest_of_those_metals": "Sn–Zn at 2.65 Å, against 3.27 in the perfect film"}, "H's_wavenumbers_cm⁻¹": [3687, 938, 566], "film's_change": {"furthest_move": "O by 3.70 Å", "move_over_0.5_Å": "7 O and 5 Zn", "bonds_broken": "6 Sn–O and 7 Zn–O", "bonds_made": "4 Sn–O and 8 Zn–O"}, "atoms_within_3.5_Å_xyz": "H 0.00 0.00 0.00; O 0.55 -0.48 0.63; O 1.20 1.27 -1.28; O -0.78 -0.63 -1.95; Zn 2.55 0.13 -0.44; Sn 1.12 0.65 2.26; O -1.87 1.77 -0.61; Zn -0.01 2.66 -0.58; Sn -0.28 -2.57 -1.09; O 0.16 2.53 1.46; O -0.80 0.66 2.91; Sn 0.47 0.60 -3.02; O -1.68 -2.72 0.37; O 2.82 1.17 1.20; Sn -2.60 0.44 -2.11; Sn -1.86 2.16 1.96; O -3.35 -0.79 -0.62", "formation_energy_eV": {"r²SCAN": -0.17, "HSE06": -0.5, "DD-PBE0": -0.88, "HISS": -0.97, "HSE06, relaxed": -0.56}, "notes": ["The film doesn't go back once this form is undone, but in r²SCAN stays 1.09 eV over where it began, which could hide a gain of its own."]}, {"hydrogen_is": "a hydroxyl", "hydrogen": [{"nearest_O_Å": 0.979, "next_O_Å": 2.63, "between_those_O_Å": 2.99, "nearest_O's_metals": "Sn at 2.09 Å (6 O), Zn at 2.10 Å (4 O)", "Bader_charge_e": 0.51}], "trapped_electrons": {"of_the_highest_filled_level": "Sn with 3 O has 25% (and gains 1.01 e)"}, "H's_wavenumbers_cm⁻¹": [3377, 1002, 567], "film's_change": {"furthest_move": "O by 0.88 Å", "move_over_0.5_Å": "3 O and 1 Zn", "bonds_broken": "2 Sn–O and 1 Zn–O", "bonds_made": "1 Zn–O"}, "atoms_within_3.5_Å_xyz": "H 0.00 0.00 0.00; O 0.75 -0.24 -0.58; Sn -1.56 -0.54 1.54; Zn -0.08 -1.55 -1.99; Sn 2.32 1.02 -0.01; O 0.86 2.23 1.10; O -1.22 -0.09 -2.57; Zn -1.12 2.56 0.73; Zn 2.08 -1.80 1.24; O -0.66 2.29 -1.89; O -2.66 1.56 0.13; O 2.65 -0.07 1.60; O -0.96 -2.53 1.70; Zn -2.47 1.19 -1.79; Sn 0.56 1.25 -3.06; O -1.26 -2.90 -1.30; O 2.08 2.08 -1.79; O 1.32 -0.62 -3.15", "formation_energy_eV": {"r²SCAN": 0.07, "HSE06": -0.21, "DD-PBE0": -0.57, "HISS": -0.6, "HSE06, relaxed": -0.26}}], "that_level_with_the_lower_of_H⁻_and_a_hydroxyl_beside_two_trapped_electrons_eV": {"r²SCAN": 0.54, "HSE06": 0.32, "DD-PBE0": -0.04, "HISS": -0.07, "HSE06, relaxed": 0.27}, "methods_agree_on_that_one's_sign": false, "notes": ["The defect was undone at 55 minima of charge +1, and the film gained under 0.05 eV at each."], "run_times": ["rough r²SCAN relaxations of a search, in our DFT code, 176 runs (155 to 156 atoms): 97 to 3,010 s each on 4 vCPUs (AMD EPYC, Intel Xeon).", "r²SCAN single points at the search's sites, with the search for lower states, in our DFT code, 4 runs (156 atoms): 68 to 105 s each on one H100.", "r²SCAN relaxation and single point, in our DFT code, 12 runs (155 to 156 atoms): 153 to 733 s each on 8 vCPUs (AMD EPYC, Intel Xeon).", "single points in HSE06, DD-PBE0, HISS, with the search for lower states, in our DFT code, 23 runs (155 to 156 atoms): 36 to 78 s each on one H100.", "HSE06 relaxation and single point, in our DFT code, 11 runs (155 to 156 atoms): 22 to 49 s each on one H100.", "single points in r²SCAN, HSE06, DD-PBE0, HISS, with the search for lower states, in our DFT code (155 atoms): 1,880 s on 32 vCPUs (AMD EPYC).", "single points in HSE06, with the search for lower states, in our DFT code (155 atoms): 1,875 s on 32 vCPUs (Intel Xeon).", "the whole cell's rough r²SCAN force constants, by finite differences, in our DFT code, 18 runs (156 atoms): 107 to 152 s each on one H100.", "r²SCAN saddle search and single point, in our DFT code, 12 runs (156 atoms): 200 to 639 s each on 8 vCPUs (AMD EPYC, Intel Xeon).", "HSE06 saddle search and single point, in our DFT code, 12 runs (156 atoms): 26 to 34 s each on one H100.", "the molecule H₂ in each method, in our DFT code (2 atoms): 148 s on 8 vCPUs (AMD EPYC).", "r²SCAN force constants by finite differences, in our DFT code, 10 runs (156 atoms): 343 to 910 s each on 8 vCPUs (AMD EPYC, Intel Xeon)."]}